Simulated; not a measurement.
{"formula": "K3Y(PO4)2", "space_group": "P-3m1", "property": "band gap", "method": {"name": "HSE06, without phonons or spin–orbit coupling, but for the values that name the coupling", "program": "dft"}, "structure": {"cell": {"a": 5.657, "c": 7.562}, "sites": [["K", "1a", 0, 0, 0], ["K", "2d", "1/3", "2/3", 0.2819], ["Y", "1b", 0, 0, 0.5], ["P", "2d", "1/3", "2/3", 0.7476], ["O", "2d", "1/3", "2/3", 0.9461], ["O", "6i", 0.1853, 0.8147, 0.6724]], "relaxed_in": "r²SCAN", "starting_structure": "a calculated one, made by putting other elements into a structure from the Materials Project or the Crystallography Open Database and relaxing it with the learned potential PET-OMat"}, "values": {"band_gap_eV": 6.74, "gap_type": "indirect", "valence_top_at": "A", "conduction_bottom_at": "Γ", "least_direct_gap_eV": 6.86, "least_direct_gap_at": "Γ", "band_gap_with_spin_orbit_eV": 6.73}, "ground_state": {"method": "r²SCAN", "program": "dft", "energy_above_hull_meV_per_atom": 21, "band_gap_eV": 5.73, "magnetic_order": "none"}, "notes_on_the_results": {"notes": ["The gap with spin–orbit coupling is HSE06's, less the 0.01 eV that the coupling takes from the gap in r²SCAN on this structure.", "The remaining notes are on the crystal's structure and ground state.", "The crystal lies 21 meV per atom above another structure of this formula, one built by analogy with a form of K₃HoP₂O₈, in space group P2_1/m."], "on_the_method": {"known_error": "In our tests on 19 crystals other than halides to which it gave over 6 eV, HSE06 missed the measured gap, mostly an edge of absorption, by 0.65 eV on average, and was usually too narrow."}}, "run_times": {"this_property": ["HSE06 single point with band energies (14 atoms, 36 k-points, bands at 3 k-points): 20 s on 16 vCPUs (AMD EPYC).", "r²SCAN+SOC single point with band energies (14 atoms, 48 k-points, with a search for the band edges over many further k-points): 9 s on 16 vCPUs (AMD EPYC).", "Together these used 7.7 vCPU-minutes.", "Of these, the runs added for a study of the band edges with spin–orbit coupling (methods run: r²SCAN+SOC) used 2.4 vCPU-minutes.", "A calculation may also rest on runs that weren't added for it."]}}